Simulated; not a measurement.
{"formula": "BiAu5S4", "space_group": "P-1", "property": "a calculation that gave no result", "of": {"calculation": "an absorption spectrum with spin–orbit coupling", "settings": {"gap": "HSE06", "wavelength": 589, "thickness": 500}}, "method": {"name": "an absorption spectrum with spin–orbit coupling, for the crystal as relaxed in r²SCAN", "program": "dft"}, "notes": ["The remaining notes are on the crystal's structure and ground state.", "The ground state's two gaps alone don't show whether spin–orbit coupling has inverted the bands.", "Without spin–orbit coupling, the gap in r²SCAN of a compound of Pb, Bi or Po can be far wider than the real one, as it is in PbTe and Bi₂Te₃.", "With spin–orbit coupling a gap in r²SCAN is usually too narrow, unless the bands are inverted, so it needn't be nearer the real one than the gap without."], "structure": {"cell": {"a": 4.277, "b": 7.689, "c": 7.667, "alpha": 109.27, "beta": 96.96, "gamma": 90.89}, "sites": [["Bi", "1a", 0, 0, 0], ["Au", "1c", 0, 0.5, 0], ["Au", "2i", 0.2082, 0.7959, 0.478], ["Au", "2i", 0.4187, 0.4876, 0.7404], ["S", "2i", 0.1388, 0.2259, 0.7845], ["S", "2i", 0.4557, 0.7966, 0.7627]], "relaxed_in": "r²SCAN", "starting_structure": "a calculated one from the Alexandria database"}, "ground_state": {"method": "r²SCAN", "program": "dft", "energy_above_hull_meV_per_atom": 98, "magnetic_order": "none"}, "notes_on_the_results": {"notes": ["With spin–orbit coupling r²SCAN's bands have no gap, against 0.21 eV without it, and a metal's spectrum with the coupling hasn't been set up here."]}, "run_times": {"this_calculation": ["r²SCAN single point (10 atoms, 48 k-points): 9 s on 4 vCPUs (AMD EPYC).", "r²SCAN+SOC single point with band energies (10 atoms, 60 k-points, with a search for the band edges over many further k-points): 15 s on 16 vCPUs (Intel Xeon).", "Together these used 4.6 vCPU-minutes."]}}